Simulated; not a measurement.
{"formula": "CaLaMgNbO6", "space_group": "Cm", "property": "electronic permittivity and Born charges", "method": {"name": "HSE06 perturbation theory, with the ions held, on the structure from r²SCAN", "program": "dft", "known_error": "In our tests of HSE06 on 19 crystals without moments, the electronic permittivity was typically 2% from the measured one, and at worst 35% too low."}, "notes": ["The indices and the reflectance, at normal incidence, hold well below the gap and above the vibrations, and the polarisability is by Clausius and Mossotti's relation. A single permittivity is a mean over directions, and the single index and the reflectance follow from the mean electronic permittivity. The principal indices are listed lowest first, and the birefringence is their spread.", "Tensors have x along a and y in the plane of a and b, and a Born tensor is that of the atom at its site's listed position, with a row for each direction of the field. An element's sites are numbered in the structure's order.", "The structure's stability wasn't tested in HSE06.", "The remaining notes are on the crystal's structure and ground state.", "In a wide-gap oxide of Ti, V, Nb, Ta, Mo or W, the gap in r²SCAN is typically 0 to 15% below the measured edge of absorption, by our tests."], "values": {"electronic_permittivity": 4.12, "refractive_index": 2.03, "principal_refractive_indices": [2.015, 2.021, 2.051], "birefringence": 0.036, "reflectance_below_the_gap": 0.115, "electronic_polarisability_Å3_per_formula_unit": 15.0, "electronic_permittivity_tensor": [[4.1, 0, -0.04], [0, 4.06, 0], [-0.04, 0, 4.19]], "born_charges_e": [{"site": "Ca", "mean": 2.47, "tensor": [[2.4, 0, -0.25], [0, 2.49, 0], [0.04, 0, 2.52]]}, {"site": "La", "mean": 4.19, "tensor": [[4.11, 0, -0.63], [0, 4.07, 0], [-0.05, 0, 4.4]]}, {"site": "Mg", "mean": 2.52, "tensor": [[2.57, 0, 0.22], [0, 2.51, 0], [-0.22, 0, 2.49]]}, {"site": "Nb", "mean": 6.05, "tensor": [[6.03, 0, 0.46], [0, 5.76, 0], [-0.2, 0, 6.35]]}, {"site": "O1", "mean": -2.48, "tensor": [[-3.42, 0, -0.48], [0, -2.06, 0], [-0.51, 0, -1.95]]}, {"site": "O2", "mean": -2.62, "tensor": [[-3.84, 0, 0.02], [0, -1.62, 0], [0.04, 0, -2.38]]}, {"site": "O3", "mean": -2.54, "tensor": [[-2.15, 0.07, 0.21], [0.14, -2.86, 0.89], [0.26, 0.79, -2.6]]}, {"site": "O4", "mean": -2.53, "tensor": [[-1.76, 0.26, 0.11], [0.19, -2.71, -0.62], [0.18, -0.57, -3.12]]}]}, "structure": {"cell": {"a": 9.667, "b": 5.579, "c": 5.591, "beta": 125.25}, "sites": [["Ca", "2a", 0, 0, 0], ["La", "2a", 0.4983, 0, 0.4675], ["Mg", "2a", 0.7498, 0, 0.2305], ["Nb", "2a", 0.248, 0, 0.7293], ["O", "2a", 0.0082, 0, 0.5885], ["O", "2a", 0.4931, 0, 0.8812], ["O", "4b", 0.1979, 0.2443, 0.4315], ["O", "4b", 0.3032, 0.2488, 0.0255]], "relaxed_in": "r²SCAN", "starting_structure": "a calculated one from the Alexandria database"}, "ground_state": {"method": "r²SCAN", "program": "dft", "energy_above_hull_meV_per_atom": 6, "magnetic_order": "none"}, "run_times": {"this_property": ["HSE06 single point (10 atoms, 3×3×3 k-mesh): 13 s on 16 vCPUs (Intel Xeon).", "HSE06 DFPT permittivity and Born charges with their ground state (10 atoms, 3×3×3 k-mesh, further k-points of its own for the field's response): 1.7 min on 16 vCPUs (Intel Xeon).", "Together these used 31 vCPU-minutes."]}}